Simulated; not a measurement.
{"formula": "Sr2MnIr4Ge3", "space_group": "P-4m2", "property": "plasma frequency and Fermi velocity", "method": {"name": "r²SCAN", "program": "The DFT code and BoltzTraP2 26.3.1", "known_error": "In our tests on 28 metals, its plasma frequencies missed the measured ones by 13% in the median and were mostly too high, most of all in the magnets Fe and FeSn, at 1.7 and 2.6 times the measured."}, "notes": ["BoltzTraP2 interpolated the bands from 147 irreducible k-points. The sums over the Fermi surface are at 300 K, without spin–orbit coupling. The plasma frequency is Drude's, unscreened. All electrons are taken to have one mean free path λ, which isn't calculated. Correlations that make electrons heavier are left out.", "These are the figures of the magnetic order that is given, and can change much with that order.", "The remaining notes are on the crystal's structure and ground state.", "r²SCAN can give a metal moments that are too large, or that the real one lacks, and can choose the wrong order."], "values": {"plasma_frequency_eV": 2.7, "rms_fermi_velocity_1e5_m_per_s": 3.93, "resistivity_times_mean_free_path_1e-16_ohm_m2": 27.9, "lowest_plasma_frequency_eV": 2.67, "highest_plasma_frequency_eV": 2.75, "resistivity_times_mean_free_path_along_best_axis_1e-16_ohm_m2": 26.4, "resistivity_times_mean_free_path_along_worst_axis_1e-16_ohm_m2": 28.7}, "structure": {"cell": {"a": 4.245, "c": 10.391}, "sites": [["Sr", "2g", 0, 0.5, 0.2504], ["Mn", "1a", 0, 0, 0], ["Ir", "1c", 0.5, 0.5, 0.5], ["Ir", "1d", 0, 0, 0.5], ["Ir", "2g", 0, 0.5, 0.8693], ["Ge", "1b", 0.5, 0.5, 0], ["Ge", "2g", 0, 0.5, 0.6255]], "relaxed_in": "r²SCAN", "starting_structure": "a calculated one from the Alexandria database"}, "ground_state": {"method": "r²SCAN", "program": "dft", "energy_above_hull_meV_per_atom": 22, "magnetic_order": "antiferromagnetic"}, "notes_on_the_results": {"notes": ["The plasma frequency is 2.67 eV in the ab plane and 2.75 along c, with a root mean square of 2.70. On their own k-mesh, these sums have 0.34 states per eV and atom at the Fermi level.", "The resistivity times λ is 28.7 × 10⁻¹⁶ Ω m² in the ab plane and 26.4 along c, with a harmonic mean of 27.9."]}, "run_times": {"this_property": ["r²SCAN single point with band energies, 5 runs (20 atoms, 256 k-points, spin-polarised): from 57 s (bands at 30 k-points) to 5.1 min (bands at 320 k-points) on 16 vCPUs (AMD EPYC), summing to 13 min.", "BoltzTraP2, band interpolation and Boltzmann transport, 3 runs (20 atoms, 14 bands): from 3 s (30 irreducible k-points) to 4 s (72 irreducible k-points) on 4 vCPUs (AMD EPYC), summing to 10 s.", "Together these used 3.6 vCPU-hours."]}}